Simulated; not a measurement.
{"formula": "Rb2Hg3Cl8", "space_group": "C2/m", "property": "orbital make-up of the electronic states", "method": {"name": "r²SCAN+rVV10, with Löwdin's projections of the states", "program": "our DFT code", "known_error": "In our tests on 61 crystals, our DFT code and VASP agreed within 0.05 eV on a centre and 1 point on a share nine times in ten, but another choice of orbitals often changes a share by 10 to 60% of itself, and typically moves a centre by 0.1 eV, or by 0.3 for an early metal's d and 0.7 for a metal's p."}, "notes": ["Our DFT code projects the states on free atoms' orbitals, made orthogonal by Löwdin's method, and our own script averages over energy, so counts and shares are approximate.", "A shell's centre is the mean energy of the middle 80% of its filled states, over all its element's atoms, and its marks are the means around their 10% and 90% points. Its count includes its share of the bonds, so a formally empty shell has one too.", "Energies are from the valence-band top, and states are counted down to −17 eV. A shell may have gaps between its marks, so its centre is a mean and needn't be a level. Weight in a distant band can pull a mark far out, and the centre too.", "The shares of the highest filled and the lowest empty state are means over any states that are degenerate with them. Those within 0.3 eV can differ, since a flatter band nearby can outweigh that state.", "These states are calculated without spin–orbit coupling, which would split Hg 5d and Rb 4p.", "The remaining notes are on the crystal's structure and ground state.", "The gap of a halide in r²SCAN+rVV10 is typically 25 to 35% too narrow, by our tests."], "caution": "Some of these results are doubtful; see the notes after them.", "structure": {"cell": {"a": 14.869, "b": 10.241, "c": 5.539, "beta": 106.45}, "sites": [["Rb", "4i", 0.2665, 0, 0.9914], ["Hg", "2a", 0, 0, 0], ["Hg", "4h", 0, 0.304, 0.5], ["Cl", "4i", 0.1157, 0, 0.387], ["Cl", "4i", 0.3934, 0, 0.596], ["Cl", "8j", 0.1069, 0.2357, 0.8928]], "relaxed_in": "r²SCAN+rVV10", "starting_structure": "a calculated one from the Open Quantum Materials Database"}, "values": {"filled_shells": {"Rb 4p": {"electrons_per_atom": 6.0, "centre_eV": -8.57, "lower_mark_eV": -8.6, "upper_mark_eV": -8.5}, "Hg 5d": {"electrons_per_atom": 9.9, "centre_eV": -5.09, "lower_mark_eV": -5.7, "upper_mark_eV": -3.3}, "Cl 3p": {"electrons_per_atom": 5.6, "centre_eV": -1.28, "lower_mark_eV": -3.7, "upper_mark_eV": -0.3}}, "shares_within_0.3_eV_of_the_valence_band_top_percent": {"Cl 3p": 88, "Hg 5d": 10, "the rest": 2}, "shares_within_0.3_eV_of_the_conduction_band_bottom_percent": {"Cl 3p": 29, "Hg 5d": 3, "the rest": 69}, "shares_of_the_highest_filled_state_percent": {"Cl 3p": 89, "Hg 5d": 9, "the rest": 1}, "shares_of_the_lowest_empty_state_percent": {"Cl 3p": 25, "Hg 5d": 3, "the rest": 72}}, "ground_state": {"method": "r²SCAN+rVV10", "program": "our DFT code", "energy_above_hull_meV_per_atom": 43, "magnetic_order": "none"}, "notes_on_the_results": {"notes": ["The highest energy at which Rb 4p holds most of the states is −8.50 eV, and the next band begins 2.35 eV above that.", "The rest of the states lies in shells that aren't named, such as most elements' outer s, or in no orbital, as between the atoms. At the conduction-band bottom it is so large that the named shells are a poor description. Most metals' empty p shells aren't projected on, so their neighbours' counts and shares take in part of that weight.", "The remaining notes are on the crystal's structure and ground state.", "The crystal's relaxation moved far from the starting structure."]}, "run_times": {"this_property": ["Our DFT code, r²SCAN+rVV10 single point with density of states (13 atoms, 45 k-points, 539-point k-mesh for the density of states): 21 s on 16 vCPUs (AMD EPYC)."]}}